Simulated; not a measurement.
{"formula": "CoV2O6", "space_group": "C2/c", "property": "refractive index and optical absorption", "method": {"name": "r²SCAN+U by independent particles, moved to HSE06's gap, without excitons, local fields, phonons or spin–orbit coupling", "program": "dft", "known_error": "We have no test on magnets, and in our tests on 54 other crystals with direct gaps over 1.2 eV, it missed the refractive index measured below the gap by 3% on average."}, "notes": ["In a magnet one shift for all transitions is crude, and those within an ion's own shell, which colour many such crystals, are missing.", "The onsets share the error of HSE06's gap. In our tests on 44 magnetic insulators of 3d metals, HSE06 missed the measured gap, mostly an edge of absorption, by 0.7 eV on average, and was usually too wide.", "Coordinates of k are in the reciprocal axes of the conventional cell.", "The remaining notes are on the crystal's structure and ground state.", "In our tests on oxides, the gap in r²SCAN with a U missed measured ones by 0.5 eV on average, and was about as often too wide as too narrow.", "r²SCAN+U can choose the wrong magnetic order, or give one to a crystal that really has none."], "caution": "The crystal's structure or ground state is in some doubt; see the notes after the results.", "values": {"refractive_index_at_long_wavelengths": 2.17, "electronic_permittivity": 4.72, "refractive_index_at_589_nm": 2.29, "refractive_index_at_589_nm_by_polarisation": {"along c": 2.17, "perpendicular to the bc plane": 2.34, "along b": 2.35}, "birefringence_at_long_wavelengths": 0.157, "birefringence_at_589_nm": 0.18, "abbe_number": 13, "onset_of_direct_absorption_at_1_per_μm_eV": 3.27, "onset_above_band_gap_eV": 0.09, "onset_of_direct_absorption_at_10_per_μm_eV": 3.54, "direct_absorption_at_589_nm_per_μm": 0, "efficiency_of_an_ideal_solar_cell_0.5_μm_thick_by_direct_absorption_percent": 2.3}, "structure": {"cell": {"a": 9.936, "b": 8.926, "c": 5.78, "beta": 110.71}, "sites": [["Co", "4e", 0, 0.0868, 0.25], ["V", "8f", 0.2048, 0.4084, 0.2406], ["O", "8f", 0.1143, 0.0819, 0.6432], ["O", "8f", 0.1404, 0.4919, 0.9448], ["O", "8f", 0.148, 0.2338, 0.2215]], "relaxed_in": "r²SCAN+U (U = 2.3 eV on Co and 1 eV on V)", "starting_structure": "a calculated one from the Alexandria database"}, "ground_state": {"method": "r²SCAN+U", "program": "dft", "energy_above_hull_meV_per_atom": 0, "magnetic_order": "ferromagnetic", "kind_of_order_is_decided_in_this_method": false}, "notes_on_the_results": {"notes": ["Every transition is moved up by 0.80 eV, which makes the least direct gap 3.27 eV, as in HSE06. The band gap in HSE06 is 3.19 eV, and without a phonon or the flip of a spin nothing is absorbed between the two.", "The transition across r²SCAN+U's least direct gap, at a point near k = (0.13, 0.04, 0.24), is weak: its Kane energy 2|p|²/m is 0.04 eV, as a mean over polarisations. The first transition at that point whose mean Kane energy is 1 eV or more lies 1.37 eV higher.", "The polarisations' onsets lie close together: their spread, from where one reaches 1 per μm to where all do, is 0.03 eV.", "Up to 10 eV, the mean ε₂, smoothed by 0.1 eV, has peaks of 5.7 at 5.2 eV, 4.8 at 6.6 eV and 4.8 at 8.4 eV.", "Sunlight (AM1.5G) offers 1.1 mA/cm² above the band gap of 3.19 eV, of which a film 500 nm thick on a mirror, with no reflection at its front, absorbs 0.9 by direct transitions. With only the radiative loss of a perfect absorber with that gap, a film's efficiency would be 2.3%.", "The remaining notes are on the crystal's structure and ground state.", "The magnetic order is undecided, since the lowest states are too close to rank with confidence.", "The gap depends on the order: in r²SCAN+U and on the same k-points, another state, with opposed spins and no net moment, has a gap that is 0.07 eV wider."]}, "run_times": {"this_property": ["HSE06 single point with band energies (18 atoms, 36 k-points, bands at 7 k-points, spin-polarised): 59 s on 16 vCPUs (AMD EPYC).", "r²SCAN+U single point with independent-particle optics (18 atoms, 224 k-points, 112-point k-mesh for the optics, 165 bands, k·p interpolation between the k-points, spin-polarised): 72 s on 16 vCPUs (AMD EPYC).", "r²SCAN+U single point with independent-particle optics (18 atoms, 224 k-points, 1 k-point for the optics, 56 empty bands, spin-polarised): 64 s on 16 vCPUs (AMD EPYC).", "Together these used 52 vCPU-minutes."]}}